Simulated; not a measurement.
{"formula": "CuAlO2", "space_group": "R-3m", "property": "point defect", "of": {"defect": "interstitial Cu"}, "method": {"name": "DD-RSH-CAM supercell at one k-point, with the atoms held where r²SCAN left them after a search in PBEsol, and corrected for its size", "program": "VASP 6.6.1, with our DFT code for the band gap and the permittivities, and pydefect 0.10.1 for the correction", "known_error": "This sort of defect wasn't checked systematically, but donors' levels deeper than 0.1 eV were 0.4 eV from measured ones on average, and anion vacancies' 0.2 eV."}, "notes": ["Charges from +3 to −1 were calculated, in a supercell of 80 atoms whose images lie 9.9 Å apart. There, at one mean-value k-point, away from Γ, VASP relaxed eleven defect structures with PBEsol, and then, with r²SCAN, the best at each charge that the defect held. A relaxation stops, often at its first step in the second functional, once it is predicted to gain under 4 meV more in the first or 8 meV in the second, and that gain is counted. One that runs out of steps may have up to 50 meV left. The size correction (after Kumagai and Oba) uses a static permittivity of 6.7 to 10.2 by axis.", "Where Cu has a partly filled d or f shell, its levels are less sure, since its structures and spins are r²SCAN's, and a hybrid too can misplace such a shell.", "Only its likeliest places were calculated, so a lower one may have been missed. Only the nearest neighbours are listed, so longer bonds may be left out.", "The remaining notes are on the crystal's structure and ground state.", "r²SCAN puts Cu's and Ag's filled d levels too high, so such a compound's gap is typically 0.8 to 1.5 eV too narrow, and can close."], "caution": "Some of these results are doubtful; see the notes after them.", "structure": {"cell": {"a": 2.845, "c": 16.943}, "sites": [["Cu", "3a", 0, 0, 0], ["Al", "3b", 0, 0, 0.5], ["O", "6c", 0, 0, 0.1098]], "relaxed_in": "r²SCAN", "starting_structure": "a calculated one from the Materials Project"}, "values": {"host_band_gap_eV": 4.34, "stable_charges": null, "transition_levels": [{"charges": "+1/-1", "above_valence_band_eV": null, "below_conduction_band_eV": null}]}, "ground_state": {"method": "r²SCAN", "program": "our DFT code", "energy_above_hull_meV_per_atom": 0, "magnetic_order": "none"}, "notes_on_the_results": {"notes": ["VASP then ran DD-RSH-CAM on two of the defect's structures and on the perfect cell, with the atoms held. Those are the states that were stable in r²SCAN or might become so, and the hybrid hasn't tested any other charge. The valence-band top is the perfect cell's highest level, moved by r²SCAN's step from its k-point to the true top, and the gap of 4.3 eV is DD-RSH-CAM's by our DFT code. DD-RSH-CAM's share of exact exchange falls from 100% at short range to 19% at long range, which is the inverse of the crystal's electronic permittivity, and is half way between at 0.3 Å. In our tests DD-RSH-CAM gives Cu₂O its measured gap, but makes those of CuCl, CuBr and CuI 0.5 to 0.8 eV too wide.", "As the Fermi level rises through the gap, the defect's charge seems to go from +1 to −1. (+1/−1) isn't settled: at a charge of 0, the search for a trapped electron found only one that has at most a quarter of its orbital on any one atom, and whose depth this method can't give. Whatever that state's energy, the charges +1 and −1 cross 3.59 eV above the valence-band top and 0.75 eV below the conduction-band bottom, so the donor level is at least that deep. The charge of −1 may not be stable at all, since the state at a charge of 0 may lie lower.", "Counting from the valence-band top, the study from r²SCAN's energies, in HSE06's gap of 3.5 eV, has (+1/−1) unsettled at 2.90 eV. Not all of that study's levels are settled.", "At a charge of +1, it has 3 O at 2.15 Å and 3 Cu at 2.22 Å. At a charge of −1, it has 1 O at 1.97 Å and 3 Cu at 2.18 to 2.40 Å, and one Cu atom has moved 1.1 Å away from it."]}, "run_times": {"this_property": ["Our DFT code, r²SCAN DFPT permittivity and Born charges with their ground state (4 atoms, 400 k-points, further k-points of its own for the field's response): 10 s on 4 vCPUs (Intel Xeon).", "Our DFT code, RPA@r²SCAN dielectric matrix at one q-point with its ground state (4 atoms, 16 k-points, 355 empty bands, 150 eV screening cutoff): 3 s on 4 vCPUs (AMD EPYC).", "Our DFT code, DD-RSH-CAM single point (4 atoms, 256 k-points): 6 s on 16 vCPUs (AMD EPYC).", "Our DFT code, DD-RSH-CAM's screened stand-in single point with band energies (4 atoms, 256 k-points, bands at 5 k-points): 29 s on 16 vCPUs (AMD EPYC).", "Our DFT code, r²SCAN single point (4 atoms, 256 k-points): 4 s on 4 vCPUs (Intel Xeon).", "Our DFT code, HSE06 single point with band energies (4 atoms, 256 k-points, bands at 5 k-points): 23 s on 16 vCPUs (AMD EPYC).", "Our DFT code, r²SCAN single point with band energies (4 atoms, 500 k-points, bands at 4 k-points): 5 s on 4 vCPUs (AMD EPYC).", "Our DFT code, r²SCAN DFPT Γ-point phonons, permittivity and Born charges with their ground state (4 atoms, 400 k-points, further k-points of its own for the field's response): 13 s on 4 vCPUs (AMD EPYC).", "pydefect, finite-size charge corrections, 17 runs: 2 to 3 s each on 4 vCPUs, summing to 36 s.", "Its runs, timed or not, include those on the perfect crystal, and the semilocal search for the defect's structures."]}}